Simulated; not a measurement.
{"formula": "GeS", "space_group": "Pmma", "property": "optical response and colour of a metal", "method": {"name": "r²SCAN+rVV10", "program": "dft", "known_error": "In our tests on 21 metals, its reflectance near 633 nm missed the measured one by 4 percentage points in the median, but by 19 to 28 in copper, TiN and AuAl₂, and in an earlier test by 38 in VN."}, "notes": ["The spectrum is that of independent particles, without local fields or spin–orbit coupling. The free electrons' damping isn't calculated, but taken as 0.1 eV. The transitions between bands are smeared by 0.1 eV, and their lifetimes, which would smooth peaks and dips, are left out.", "A reflectance is a flat surface's at normal incidence, and the colour is that of its mirror reflection in daylight. They and ε are means over polarisations. The film is free-standing and has that mean ε, and the sunlight is AM1.5G. The sphere is far smaller than the wavelength, and a value for a range is a mean over photon energy. The dip is the lowest clear local minimum from 390 to 750 nm, and its place is only rough.", "Local fields would change ε most for light polarised perpendicular to its layers."], "caution": "Some of these results are doubtful; see the notes after them.", "structure": {"cell": {"a": 4.137, "b": 3.41, "c": 7.447}, "sites": [["Ge", "2e", 0.25, 0, 0.0912], ["S", "2f", 0.25, 0.5, 0.2855]], "relaxed_in": "r²SCAN+rVV10", "starting_structure": "a calculated one from the Alexandria database"}, "values": {"unscreened_plasma_energy_of_free_electrons_eV": null, "polarisation_of_plasmon_and_onset": "none, as they are those of the mean ε", "lowest_plasmon_eV": null, "interband_onset_eV": null, "reflectance_percent": {"450 nm": 21, "550 nm": 20, "633 nm": 23, "650 nm": 24}, "permittivity_at_633_nm": {"ε1": 5.1, "ε2": 1.5}, "dip_in_reflectance": {"wavelength_nm": 560, "reflectance_percent": 20}, "interband_ε2": {"0.5 eV": 7.8, "0.75 eV": 7.1, "1 eV": 4.2, "1.25 eV": 3.2, "1.5 eV": 2.9, "2 eV": 1.4, "3 eV": 1.3, "5 eV": 11}, "colour_CIELAB": {"L*": 52, "a*": 3, "b*": -1, "C*": 3}, "sunlight_absorbed_by_an_opaque_piece_percent": 76, "daylight_through_a_10_nm_film_percent": 83, "width_of_hyperbolic_range_eV": 0.0, "absorption_of_a_small_sphere_in_water_um2_per_um3": {"400 to 700 nm": 6.4, "700 to 1350 nm": 4.3}, "mean_interband_ε2_from_800_to_2500_nm": 4.9}, "ground_state": {"method": "r²SCAN+rVV10", "program": "dft", "energy_above_hull_meV_per_atom": 50, "magnetic_order": "none"}, "notes_on_the_results": {"notes": ["In this method it is a semimetal, whose few free carriers depend on how the Fermi level is smeared. Their plasma energy comes out under 0.1 eV, which is too rough to count as a value, and the plasmon gets none either.", "Up to 8 eV, the mean ε₂ of the transitions between bands has local peaks of 7.9 at 0.6 eV and 12 at 5.7 eV. It is already over 1 at 0.3 eV, the lowest energy that is looked at, so no onset is given.", "At 633 nm, depending on the polarisation, it reflects 26% along a, 22% along b and 21% along c, a contrast of 5 points.", "Between 0.5 and 5 eV, a small sphere of it in water absorbs with its most prominent peak at 1.93 eV, where its cross-section for each volume is 8.9 μm² per μm³ and ε is 0.39 + 4.4i for the polarisation that absorbs most. By 5 eV that cross-section has risen further, to 29. The sphere's plasmon needs ε₁ near −3.5 and a small ε₂.", "From 6.01 eV to 8 eV, the highest that is looked at, ε₁ is negative for one polarisation and positive for another. But to count as hyperbolic it has to be larger in size than ε₂ in both, and no such range is 0.05 eV wide. Within that stretch it comes nearest at 6.95 eV, where ε is 3.4 + 3.8i along a, −7.5 + 8.3i along b and −4.7 + 10i along c.", "The remaining notes are on the crystal's structure and ground state.", "Another structure of this formula, a measured one (COD 2107064) in space group Pnma, lies 30 meV per atom below the crystal.", "The ground state's bands, in r²SCAN+rVV10, touch or overlap only slightly, and that functional can close a real gap."]}, "run_times": {"this_property": ["r²SCAN+rVV10 single point with independent-particle optics (4 atoms, 320 k-points, 30 empty bands, k·p interpolation between the k-points): 6.2 min on 4 vCPUs (AMD EPYC)."]}}